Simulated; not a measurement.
{"formula": "Cu5SnAs", "space_group": "P4/mmm", "property": "relaxed structure and formation energy", "method": {"name": "r²SCAN", "program": "dft", "known_error": "On alloys and other crystals with few anions or none in our tests, it missed measured formation enthalpies by 0.05 eV per atom and volumes by 1.5% on average. Its competing phases and elements may have used any of our builds. Put on one zero, their energies agreed within 0.13 meV per atom in nine of ten, but about one magnetic run in fifty ended in another state."}, "notes": ["A learned potential took the relaxation's first steps, and DFT finished it. No distortion of lower symmetry was looked for, except any that an order of spins or orbitals brings, so the crystal may be unstable against one.", "The values with spin–orbit coupling rest on a further run, with no atom moved. All the others leave it out.", "The hull is built from a list of measured and predicted phases of these elements, in the same method. Most of those were relaxed by a learned potential and then loosely by DFT, which in a few left the potential's cell as it was.", "In our tests the cohesive energies of 22 transition metals missed by 0.4 eV per atom on average, and a compound carries its elements' errors in proportion.", "The states at the Fermi level are averaged over about 0.1 eV.", "A label such as Cu1 counts that element's sites, in the structure's order.", "The formation energy is relative to fcc Cu, grey Sn and black As (not its usual form).", "Our list of phases has no other structure of this formula, so none was compared.", "r²SCAN puts grey tin, the reference for Sn, about 0.1 eV per atom too far below white tin, the metal (against the real difference in Mehl et al., arXiv:2010.07168). So a metal's formation energy can be about 0.1 eV too high for each Sn atom, as our fit to measured intermetallics also finds, with a wide scatter. That changes its energy above the hull only where elemental Sn is a competing phase."], "values": {"formation_energy_eV_per_atom": 0.057, "energy_above_hull_meV_per_atom": 86, "cohesive_energy_eV_per_atom": 3.6, "band_gap_eV": 0.0, "states_at_fermi_level_per_eV_per_atom": 0.26, "unenhanced_sommerfeld_coefficient_mJ_per_K2_per_mol_of_atoms": 0.61, "density_g_per_cm3": 8.33, "volume_Å3_per_atom": 14.55, "magnetic_order": "none", "formation_energy_with_spin_orbit_eV_per_atom": 0.058, "band_gap_with_spin_orbit_eV": 0.0, "states_at_fermi_level_with_spin_orbit_per_eV_per_atom": 0.26, "dimensions_of_bonding": 3, "is_polar": false, "nearest_neighbours_Å": {"Cu–As": 2.44, "Cu–Cu": 2.68, "Cu–Sn": 2.68}, "neighbours": {"Cu1": "8 Cu at 2.68 Å and 4 Sn at 2.83 Å", "Cu2": "2 As at 2.44 Å, 7 Cu (2 at 2.68, 1 at 2.78 and 4 at 2.83 Å) and 2 Sn at 2.68 Å", "Sn": "12 Cu (8 at 2.68 and 4 at 2.83 Å) [cuboctahedron]", "As": "8 Cu at 2.44 Å [AsCu₈ cube]"}, "lowest_mixture_of_other_formulas": [{"formula": "Cu", "share_of_atoms": 0.667}, {"formula": "CuSn2As3", "space_group": "Cc", "share_of_atoms": 0.286, "formation_energy_eV_per_atom": -0.101, "structure_is_from": "Alexandria"}, {"formula": "Sn", "share_of_atoms": 0.048}], "energy_above_that_mixture_meV_per_atom": 86}, "structure": {"cell": {"a": 4.008, "c": 6.342}, "sites": [["Cu", "1a", 0, 0, 0], ["Cu", "4i", 0, 0.5, 0.2805], ["Sn", "1c", 0.5, 0.5, 0], ["As", "1b", 0, 0, 0.5]], "relaxed_in": "r²SCAN", "before_relaxation": {"source": "a calculated one from the Alexandria database", "space_group": "P4/mmm", "cell": {"a": 3.997, "c": 6.596}, "sites": [["Cu", "1a", 0, 0, 0], ["Cu", "4i", 0, 0.5, 0.2799], ["Sn", "1c", 0.5, 0.5, 0], ["As", "1b", 0, 0, 0.5]]}}, "notes_on_the_results": {"notes": ["No lower state came from starting with parallel spins."]}, "run_times": {"relaxation_and_ground_state": ["The learned potential PET-MAD, first guess at the structure, which DFT may not use (7 atoms): 11 s on 4 vCPUs (AMD EPYC).", "r²SCAN single point, 5 runs (7 atoms): from 5 s (288 k-points, light settings) to 10 s (864 k-points) on 4 vCPUs, summing to 39 s.", "r²SCAN relaxation (7 atoms, 384 k-points, 7 steps): 13 s on 4 vCPUs (AMD EPYC).", "r²SCAN relaxation (7 atoms, 864 k-points, 6 steps): 12 s on 16 vCPUs (Intel Xeon).", "r²SCAN single point with band energies (7 atoms, 400 k-points, bands at 209 k-points): 22 s on 4 vCPUs (Intel Xeon).", "r²SCAN single point with density of states (7 atoms, 245 k-points, 1,960-point k-mesh for the density of states): 15 s on 4 vCPUs (Intel Xeon).", "r²SCAN+SOC single point with density of states (7 atoms, 245 k-points, 1,960-point k-mesh for the density of states): 11 s on 16 vCPUs (AMD EPYC).", "Together these used 13 vCPU-minutes."]}}